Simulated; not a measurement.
{"formula": "BaMgMoF7", "space_group": "P2_1/c", "property": "Bader charges", "method": {"name": "r²SCAN+U (U = 2.7 eV on Mo), with Bader's analysis of the density", "program": "our DFT code", "known_error": "In our tests on over 100 crystals, our DFT code's and VASP's mean charges of an element differed by 0.01 e in the median, and by about 0.3 e at most, in perchlorates, where our DFT code's match a calculation with all the electrons."}, "notes": ["Sites are numbered by element in the order of the structure's list, and are given only where an element's atoms differ by 0.05 e or more.", "A Bader charge is not an oxidation state: in a salt it's usually smaller, and in an alloy it also counts how the atoms share the space.", "Our own script averages the atoms' charges, and gives any maximum of the density on a bond between two like atoms of a non-metal or metalloid to those atoms.", "The remaining notes are on the crystal's structure and ground state.", "The gap in r²SCAN+U may be too narrow, but a U on Mo or W can also open a gap in a crystal that is really a metal.", "r²SCAN+U can choose the wrong magnetic order, or give one to a crystal that really has none."], "caution": "The crystal's structure or ground state is in some doubt; see the notes after the results.", "structure": {"cell": {"a": 5.609, "b": 10.058, "c": 9.766, "beta": 92.7}, "sites": [["Ba", "4e", 0.2355, 0.174, 0.004], ["Mg", "4e", 0.1866, 0.6095, 0.8089], ["Mo", "4e", 0.3065, 0.6103, 0.1829], ["F", "4e", 0.0128, 0.7172, 0.2473], ["F", "4e", 0.1014, 0.5394, 0.6318], ["F", "4e", 0.1277, 0.061, 0.6232], ["F", "4e", 0.2432, 0.698, 0.9908], ["F", "4e", 0.3684, 0.0437, 0.3764], ["F", "4e", 0.394, 0.5408, 0.3738], ["F", "4e", 0.4732, 0.7142, 0.7461]], "relaxed_in": "r²SCAN+U (U = 2.7 eV on Mo)", "starting_structure": "a calculated one from the Materials Project"}, "values": {"mean_charges_e": {"Ba": 1.77, "Mg": 1.79, "Mo": 2.17, "F": -0.82}, "charges_of_unlike_sites_e": {"F1": -0.82, "F2": -0.86, "F3": -0.81, "F4": -0.82, "F5": -0.81, "F6": -0.78, "F7": -0.82}, "mean_basin_volumes_Å3": {"Ba": 23.9, "Mg": 4.5, "Mo": 12.5, "F": 13.8}}, "ground_state": {"method": "r²SCAN+U", "program": "our DFT code", "energy_above_hull_meV_per_atom": 0, "magnetic_order": "antiferromagnetic", "kind_of_order_is_decided_in_this_method": false}, "notes_on_the_results": {"notes": ["The remaining notes are on the crystal's structure and ground state.", "The magnetic order is undecided, since the lowest states are too close to rank with confidence.", "The gap depends on the order: in r²SCAN+U and on the same k-points, another state, with a net moment of 1.5 μB per formula unit, has a gap that is 0.06 eV narrower."]}, "run_times": {"this_property": ["Our DFT code, r²SCAN+U single point with Bader charges (40 atoms, 72 k-points, spin-polarised): 2.3 min on 16 vCPUs (AMD EPYC)."]}}